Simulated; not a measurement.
{"formula": "K4P2O6·4H2O", "space_group": "Cc", "property": "orbital make-up of the electronic states", "method": {"name": "r²SCAN, with Löwdin's projections of the states", "program": "our DFT code", "known_error": "In our tests on 61 crystals, our DFT code and VASP agreed within 0.05 eV on a centre and 1 point on a share nine times in ten, but another choice of orbitals often changes a share by 10 to 60% of itself, and typically moves a centre by 0.1 eV, or by 0.3 for an early metal's d and 0.7 for a metal's p."}, "notes": ["Our DFT code projects the states on free atoms' orbitals, made orthogonal by Löwdin's method, and our own script averages over energy, so counts and shares are approximate.", "A shell's centre is the mean energy of the middle 80% of its filled states, over all its element's atoms, and its marks are the means around their 10% and 90% points. Its count includes its share of the bonds, so a formally empty shell has one too.", "What a shell has below the lowest energy that is counted, as in the 2s bands of N, O and F, is left out, so its count can be short.", "Energies are from the valence-band top, and states are counted down to −12 eV, or −17 for K 3p. A shell may have gaps between its marks, so its centre is a mean and needn't be a level. Weight in a distant band can pull a mark far out, and the centre too.", "The shares of the highest filled and the lowest empty state are means over any states that are degenerate with them. Those within 0.3 eV can differ, since a flatter band nearby can outweigh that state.", "The remaining notes are on the crystal's structure and ground state.", "The gap in r²SCAN is typically 20 to 30% too narrow, by our tests."], "caution": "Some of these results are doubtful; see the notes after them.", "values": {"filled_shells": {"K 3p": {"electrons_per_atom": 6.0, "centre_eV": -11.97, "lower_mark_eV": -12.3, "upper_mark_eV": -11.8}, "H 1s": {"electrons_per_atom": 0.4, "centre_eV": -7.27, "lower_mark_eV": -8.3, "upper_mark_eV": -4.5}, "P 3p": {"electrons_per_atom": 1.5, "centre_eV": -4.89, "lower_mark_eV": -8.6, "upper_mark_eV": -1.7}, "O 2p": {"electrons_per_atom": 5.1, "centre_eV": -3.14, "lower_mark_eV": -7.1, "upper_mark_eV": -0.9}}, "shares_within_0.3_eV_of_the_valence_band_top_percent": {"O 2p": 71, "P 3p": 10, "H 1s": 1, "the rest": 18}, "shares_within_0.3_eV_of_the_conduction_band_bottom_percent": {"H 1s": 8, "O 2p": 5, "P 3p": 5, "the rest": 82}, "shares_of_the_highest_filled_state_percent": {"O 2p": 73, "P 3p": 10, "H 1s": 1, "the rest": 16}, "shares_of_the_lowest_empty_state_percent": {"H 1s": 7, "P 3p": 5, "O 2p": 4, "the rest": 84}}, "structure": {"cell": {"a": 8.094, "b": 12.28, "c": 11.721, "beta": 92.13}, "sites": [["K", "4a", 0, 0.0326, 0], ["K", "4a", 0.0088, 0.3752, 0.0642], ["K", "4a", 0.2375, 0.387, 0.7418], ["K", "4a", 0.3688, 0.1938, 0.0368], ["H", "4a", 0.0543, 0.4633, 0.4099], ["H", "4a", 0.1242, 0.1734, 0.8315], ["H", "4a", 0.1442, 0.1961, 0.5091], ["H", "4a", 0.1813, 0.1608, 0.6365], ["H", "4a", 0.196, 0.3801, 0.3917], ["H", "4a", 0.3045, 0.3535, 0.219], ["H", "4a", 0.4577, 0.4213, 0.1933], ["H", "4a", 0.4697, 0.2583, 0.3596], ["P", "4a", 0.1419, 0.1703, 0.2897], ["P", "4a", 0.2857, 0.0194, 0.2854], ["O", "4a", 0.0162, 0.1592, 0.3838], ["O", "4a", 0.0637, 0.182, 0.1699], ["O", "4a", 0.0874, 0.2316, 0.8831], ["O", "4a", 0.1593, 0.0676, 0.7408], ["O", "4a", 0.1729, 0.4507, 0.4276], ["O", "4a", 0.1922, 0.2215, 0.5824], ["O", "4a", 0.2651, 0.2638, 0.3185], ["O", "4a", 0.3444, 0.0089, 0.9079], ["O", "4a", 0.3446, 0.4072, 0.1628], ["O", "4a", 0.4248, 0.0369, 0.2037]], "relaxed_in": "r²SCAN", "starting_structure": "a measured one from the Crystallography Open Database"}, "ground_state": {"method": "r²SCAN", "program": "our DFT code", "energy_above_hull_meV_per_atom": 37, "magnetic_order": "none"}, "notes_on_the_results": {"notes": ["The highest energy at which K 3p holds most of the states is −11.73 eV, and the next band begins 2.55 eV above that.", "The rest of the states lies in shells that aren't named, such as most elements' outer s, or in no orbital, as between the atoms. At the conduction-band bottom it is so large that the named shells are a poor description. Most metals' empty p shells aren't projected on, so their neighbours' counts and shares take in part of that weight."]}, "run_times": {"this_property": ["Our DFT code, r²SCAN single point with density of states (48 atoms, 48 k-points, 320-point k-mesh for the density of states): 3.0 min on 16 vCPUs (AMD EPYC)."]}}